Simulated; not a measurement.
{"formula": "K2ZrW3O12", "space_group": "R-3m", "property": "orbital make-up of the electronic states", "method": {"name": "r²SCAN, with Löwdin's projections of the states", "program": "our DFT code", "known_error": "In our tests on 61 crystals, our DFT code and VASP agreed within 0.05 eV on a centre and 1 point on a share nine times in ten, but another choice of orbitals often changes a share by 10 to 60% of itself, and typically moves a centre by 0.1 eV, or by 0.3 for an early metal's d and 0.7 for a metal's p."}, "notes": ["Our DFT code projects the states on free atoms' orbitals, made orthogonal by Löwdin's method, and our own script averages over energy, so counts and shares are approximate.", "A shell's centre is the mean energy of the middle 80% of its filled states, over all its element's atoms, and its marks are the means around their 10% and 90% points. Its count includes its share of the bonds, so a formally empty shell has one too.", "What a shell has below the lowest energy that is counted, as in the 2s bands of N, O and F, is left out, so its count can be short.", "Energies are from the valence-band top, and states are counted down to −12 eV, or −17 for K 3p. A shell may have gaps between its marks, so its centre is a mean and needn't be a level. Weight in a distant band can pull a mark far out, and the centre too.", "The shares of the highest filled and the lowest empty state are means over any states that are degenerate with them. Those within 0.3 eV can differ, since a flatter band nearby can outweigh that state.", "The rest of the states lies in shells that aren't named, such as most elements' outer s, or in no orbital, as between the atoms. Most metals' empty p shells aren't projected on, so their neighbours' counts and shares take in part of that weight.", "These states are calculated without spin–orbit coupling, which would split W 5d.", "The remaining notes are on the crystal's structure and ground state.", "In a wide-gap oxide of Ti, V, Nb, Ta, Mo or W, the gap in r²SCAN is typically 0 to 15% below the measured edge of absorption, by our tests.", "With spin–orbit coupling a gap in r²SCAN is usually too narrow, so it needn't be nearer the real one than the gap without."], "structure": {"cell": {"a": 7.322, "c": 18.285}, "sites": [["K", "6c", 0, 0, 0.3388], ["Zr", "3a", 0, 0, 0], ["W", "9d", 0.5, 0, 0.5], ["O", "18h", 0.1215, 0.8785, 0.184], ["O", "18h", 0.1336, 0.8664, 0.9336]], "relaxed_in": "r²SCAN", "starting_structure": "a calculated one from the Alexandria database"}, "values": {"filled_shells": {"K 3p": {"electrons_per_atom": 6.0, "centre_eV": -11.96, "lower_mark_eV": -12.0, "upper_mark_eV": -11.9}, "Zr 4d": {"electrons_per_atom": 1.7, "centre_eV": -2.73, "lower_mark_eV": -4.8, "upper_mark_eV": -1.0}, "W 5d": {"electrons_per_atom": 3.0, "centre_eV": -4.09, "lower_mark_eV": -5.9, "upper_mark_eV": -2.0}, "O 2p": {"electrons_per_atom": 4.9, "centre_eV": -2.17, "lower_mark_eV": -4.9, "upper_mark_eV": -0.4}}, "shares_within_0.3_eV_of_the_valence_band_top_percent": {"O 2p": 97, "W 5d": 1, "Zr 4d": 1, "the rest": 1}, "shares_within_0.3_eV_of_the_conduction_band_bottom_percent": {"W 5d": 69, "O 2p": 27, "the rest": 3}, "shares_of_the_highest_filled_state_percent": {"O 2p": 98, "W 5d": 1, "the rest": 1}, "shares_of_the_lowest_empty_state_percent": {"W 5d": 71, "O 2p": 24, "the rest": 5}}, "ground_state": {"method": "r²SCAN", "program": "our DFT code", "energy_above_hull_meV_per_atom": 42, "magnetic_order": "none"}, "notes_on_the_results": {"notes": ["The highest energy at which K 3p holds most of the states is −11.89 eV, and the next band begins 5.25 eV above that."]}, "run_times": {"this_property": ["Our DFT code, r²SCAN single point with density of states (18 atoms, 5×5×5 k-mesh, 10×10×10 k-mesh for the density of states): 31 s on 16 vCPUs (Intel Xeon)."]}}